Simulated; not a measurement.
{"formula": "Co2IrGa3", "space_group": "P4/mmm", "property": "altermagnetism and spin splitting", "method": {"name": "r²SCAN", "program": "dft", "known_error": "Its classing of a given order agreed with a second analysis for all 137 antiferromagnets in our tests, so it is as sure as the calculated order and structure."}, "notes": ["In the calculated order, spins are opposed in all of the Co–Co pairs at 2.75 Å and in none at 2.94 Å. The real crystal's pattern can be another.", "The values leave out spin–orbit coupling.", "The remaining notes are on the crystal's structure and ground state.", "r²SCAN puts the magnetic metals Cr, Fe and Co too low in energy beside many of their compounds, so one that has been made can seem unstable, most of all where that element is among its competing phases.", "r²SCAN can give a metal moments that are too large, or that the real one lacks, and can choose the wrong order."], "structure": {"cell": {"a": 2.944, "c": 8.591}, "sites": [["Co", "2g", 0, 0, 0.3399], ["Ir", "1a", 0, 0, 0], ["Ga", "1d", 0.5, 0.5, 0.5], ["Ga", "2h", 0.5, 0.5, 0.1827]], "relaxed_in": "r²SCAN", "starting_structure": "a calculated one from the Alexandria database"}, "values": {"is_altermagnet": false, "largest_spin_moment_within_a_sphere_μB": 0.79}, "ground_state": {"method": "r²SCAN", "program": "dft", "energy_above_hull_meV_per_atom": 40, "magnetic_order": "antiferromagnetic"}, "notes_on_the_results": {"notes": ["It isn't an altermagnet, since an inversion takes one spin's atoms to the other's, which makes the two spins' bands the same at every k-point. None of the orders that were searched is one."]}}